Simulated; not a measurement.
{"formula": "K6CaCl8", "space_group": "Fm-3m", "property": "relaxed structure and formation energy", "method": {"name": "r²SCAN+rVV10", "program": "dft"}, "notes": ["A learned potential took the relaxation's first steps, and DFT finished it. No distortion of lower symmetry was looked for, except any that an order of spins or orbitals brings, so the crystal may be unstable against one.", "The hull is built from a list of measured and predicted phases of these elements, in the same method. Most of those were relaxed by a learned potential and then loosely by DFT, which in a few left the potential's cell as it was.", "A label such as Cl1 counts that element's sites, in the structure's order.", "The formation energy is relative to bcc K, fcc Ca and Cl₂ molecules.", "Our list of phases has no other structure of this formula, so none was compared.", "The gap of a halide in r²SCAN+rVV10 is typically 25 to 35% too narrow, by our tests."], "values": {"formation_energy_eV_per_atom": -2.394, "energy_above_hull_meV_per_atom": 9, "cohesive_energy_eV_per_atom": 3.61, "band_gap_eV": 5.92, "gap_is_direct": true, "least_direct_gap_eV": 5.92, "density_g_per_cm3": 1.94, "volume_Å3_per_atom": 31.8, "magnetic_order": "none", "dimensions_of_bonding": 3, "is_polar": false, "nearest_neighbours_Å": {"Ca–Cl": 2.75, "K–Cl": 3.1}, "neighbours": {"K": "6 Cl (2 at 3.10 and 4 at 3.12 Å) [KCl₆ octahedron, angles 77 to 103°]", "Ca": "6 Cl at 2.75 Å [CaCl₆ octahedron]", "Cl1": "6 K at 3.10 Å", "Cl2": "1 Ca at 2.75 Å and 4 K at 3.12 Å"}, "lowest_mixture_of_other_formulas": [{"formula": "KCl", "space_group": "Fm-3m", "share_of_atoms": 0.667, "formation_energy_eV_per_atom": -2.288, "structure_is_from": "the Materials Project"}, {"formula": "KCaCl3", "space_group": "Cmcm", "share_of_atoms": 0.333, "formation_energy_eV_per_atom": -2.634, "structure_is_by_analogy": true}], "energy_above_that_mixture_meV_per_atom": 9}, "structure": {"cell": {"a": 12.403}, "sites": [["K", "24d", 0, 0.25, 0.25], ["Ca", "4a", 0, 0, 0], ["Cl", "8c", 0.25, 0.25, 0.25], ["Cl", "24e", 0.2213, 0, 0]], "relaxed_in": "r²SCAN+rVV10", "before_relaxation": {"source": "a guess, made by putting other elements into another crystal's structure, and relaxing or resizing it with learned potentials", "space_group": "Fm-3m", "cell": {"a": 12.524}, "sites": [["K", "24d", 0, 0.25, 0.25], ["Ca", "4a", 0, 0, 0], ["Cl", "8c", 0.25, 0.25, 0.25], ["Cl", "24e", 0.2198, 0, 0]]}}, "notes_on_the_results": {"notes": ["The relaxed crystal is itself among the listed phases, one built by analogy with a form of Na₆MnCl₈.", "No moments survive from a start with parallel spins.", "The band gap is direct, at Γ."], "on_the_method": {"known_error": "On compounds with a large volume per atom in our tests, it missed measured formation enthalpies by 0.06 eV per atom and volumes by 1.7% on average. Its competing phases and elements may have used any of our builds. Put on one zero, their energies agreed within 0.13 meV per atom in nine of ten, but about one magnetic run in fifty ended in another state."}}, "run_times": {"relaxation_and_ground_state": ["The learned potential PET-MAD, first guess at the structure, which DFT may not use (15 atoms): 9 s on 4 vCPUs (AMD EPYC).", "r²SCAN+rVV10 single point, 2 runs (15 atoms): 15 s (3×3×3 k-mesh, spin-polarised) and 17 s (5×5×5 k-mesh) on 4 vCPUs (Intel Xeon).", "r²SCAN+rVV10 relaxation (15 atoms, 3×3×3 k-mesh, 5 steps): 14 s on 4 vCPUs (Intel Xeon).", "r²SCAN+rVV10 single point with band energies (15 atoms, 3×3×3 k-mesh, bands at 22 k-points): 10 s on 16 vCPUs (Intel Xeon).", "r²SCAN+rVV10 single point with band energies (15 atoms, 3×3×3 k-mesh, bands at 2 k-points): 12 s on 4 vCPUs (Intel Xeon).", "Together these used 7.1 vCPU-minutes."]}}